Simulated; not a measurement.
{"formula": "Ba3Sr2Pt2", "space_group": "C2/m", "property": "plasma frequency and Fermi velocity", "method": {"name": "r²SCAN", "program": "The DFT code and BoltzTraP2 26.3.1", "known_error": "In our tests on 28 metals, its plasma frequencies missed the measured ones by 13% in the median and were mostly too high, most of all in the magnets Fe and FeSn, at 1.7 and 2.6 times the measured."}, "notes": ["BoltzTraP2 interpolated the bands from 4521 irreducible k-points. The sums over the Fermi surface are at 300 K, without spin–orbit coupling. The plasma frequency is Drude's, unscreened. All electrons are taken to have one mean free path λ, which isn't calculated. Correlations that make electrons heavier are left out.", "These are the figures of the magnetic order that is given, and can change much with that order."], "values": {"plasma_frequency_eV": 1.98, "rms_fermi_velocity_1e5_m_per_s": 3.66, "resistivity_times_mean_free_path_1e-16_ohm_m2": 48.5, "lowest_plasma_frequency_eV": 1.7, "highest_plasma_frequency_eV": 2.25, "resistivity_times_mean_free_path_along_best_axis_1e-16_ohm_m2": 38.1, "resistivity_times_mean_free_path_along_worst_axis_1e-16_ohm_m2": 69.5, "spin_polarisation_of_current_percent": 16}, "structure": {"cell": {"a": 14.465, "b": 4.402, "c": 9.193, "beta": 110.54}, "sites": [["Ba", "2a", 0, 0, 0], ["Ba", "4i", 0.1281, 0, 0.4288], ["Sr", "4i", 0.3185, 0, 0.1707], ["Pt", "4i", 0.3173, 0, 0.7926]], "relaxed_in": "r²SCAN", "starting_structure": "a calculated one from the Alexandria database"}, "ground_state": {"method": "r²SCAN", "program": "dft", "energy_above_hull_meV_per_atom": null, "magnetic_order": "ferrimagnetic", "kind_of_order_is_decided_in_this_method": false}, "notes_on_the_results": {"notes": ["The plasma frequency is 2.25 eV along b, 1.95 at 9° from the normal to the ab plane and 1.70 at 9° from a, with a root mean square of 1.98.", "The resistivity times λ is 38.1 × 10⁻¹⁶ Ω m² along b, 47.1 normal to the ab plane and 69.5 along a, with a harmonic mean of 48.5.", "The mean plasma frequency is 1.51 eV for the majority spin and 1.29 eV for the minority spin, which add in squares. In these sums the two spins have 0.26 and 0.18 states per eV and atom, with root-mean-square velocities of 3.62 and 3.71 × 10⁵ m/s. With one relaxation time, the current's spin polarisation is 16%, in favour of the majority spin.", "The remaining notes are on the crystal's structure and ground state.", "The magnetic order is undecided, since the lowest states are too close to rank with confidence. The spin density's absolute value adds up to 0.84 μB per formula unit, and the moments within atomic spheres, without their signs, to 0.07. Before it's relaxed, this state lies 1.6 meV per atom below the one without spin, and 1.6 on a finer k-mesh. DFT often gives a metal weak moments that the real one lacks, so this one's may not be real.", "The lowest antiferromagnetic state lies 0.2 meV per atom above this one, with the full k-points and before either is relaxed.", "The energy above the hull has no value, since the competing phases weren't searched for spins that no one atom holds, which could lower them too. The crystal's state without spin lies at least 58 meV per atom above the hull, by our list of measured and predicted phases in the same method, and perhaps much more."]}, "run_times": {"this_property": ["r²SCAN single point with band energies, 6 runs (7 atoms, 432 k-points, spin-polarised): from 4.0 min (bands at 320 k-points) to 12 min (bands at 234 k-points) on 4 vCPUs (Intel Xeon), summing to 37 min.", "r²SCAN single point with band energies, 8 runs (7 atoms, 432 k-points, spin-polarised): from 72 s to 6.2 min (both of those: bands at 904 k-points) on 16 vCPUs (Intel Xeon), summing to 25 min.", "BoltzTraP2, band interpolation and Boltzmann transport, 4 runs (7 atoms, 10 bands): from 5 s (558 irreducible k-points) to 13 s (1,527 irreducible k-points) on 4 vCPUs, summing to 30 s.", "BoltzTraP2, band interpolation and Boltzmann transport (7 atoms, 10 bands, 4,521 irreducible k-points): 51 s on 32 vCPUs (AMD EPYC).", "Together these used 9.7 vCPU-hours."]}}